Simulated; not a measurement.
{"formula": "TiTaGeC", "space_group": "P6_3mc", "property": "plasma frequency and Fermi velocity", "method": {"name": "r²SCAN", "program": "The DFT code and BoltzTraP2 26.3.1", "known_error": "In our tests on 28 metals, its plasma frequencies missed the measured ones by 13% in the median and were mostly too high, most of all in the magnets Fe and FeSn, at 1.7 and 2.6 times the measured."}, "notes": ["BoltzTraP2 interpolated the bands from 340 irreducible k-points. The sums over the Fermi surface are at 300 K, without spin–orbit coupling. The plasma frequency is Drude's, unscreened. All electrons are taken to have one mean free path λ, which isn't calculated. Correlations that make electrons heavier are left out."], "values": {"plasma_frequency_eV": 5.24, "rms_fermi_velocity_1e5_m_per_s": 5.53, "resistivity_times_mean_free_path_1e-16_ohm_m2": 11.2, "lowest_plasma_frequency_eV": 3.92, "highest_plasma_frequency_eV": 5.79, "resistivity_times_mean_free_path_along_best_axis_1e-16_ohm_m2": 9.41, "resistivity_times_mean_free_path_along_worst_axis_1e-16_ohm_m2": 18.2}, "structure": {"cell": {"a": 3.117, "c": 12.985}, "sites": [["Ti", "2b", "1/3", "2/3", 0], ["Ta", "2b", "1/3", "2/3", 0.317], ["Ge", "2b", "1/3", "2/3", 0.6561], ["C", "2a", 0, 0, 0.4123]], "relaxed_in": "r²SCAN", "starting_structure": "a calculated one from the Open Quantum Materials Database"}, "ground_state": {"method": "r²SCAN", "program": "dft", "energy_above_hull_meV_per_atom": 2, "magnetic_order": "none"}, "notes_on_the_results": {"notes": ["The plasma frequency is 5.79 eV in the ab plane and 3.92 along c, with a root mean square of 5.24. On their own k-mesh, these sums have 0.47 states per eV and atom at the Fermi level.", "The resistivity times λ is 9.41 × 10⁻¹⁶ Ω m² in the ab plane and 18.2 along c, with a harmonic mean of 11.2."]}, "run_times": {"this_property": ["r²SCAN single point with band energies, 2 runs (8 atoms, 507 k-points): 19 s (bands at 81 k-points) and 19 s (bands at 144 k-points) on 4 vCPUs (AMD EPYC).", "r²SCAN single point with band energies, 3 runs (8 atoms, 507 k-points): from 12 s (bands at 340 k-points) to 17 s (bands at 320 k-points) on 16 vCPUs (AMD EPYC), summing to 43 s.", "BoltzTraP2, band interpolation and Boltzmann transport, 3 runs (8 atoms): from 7 s (7 bands, 340 irreducible k-points) to 9 s (6 bands, 144 irreducible k-points) on 4 vCPUs (AMD EPYC), summing to 25 s.", "Together these used 16 vCPU-minutes."]}}